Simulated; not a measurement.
{"formula": "CaWO4", "space_group": "I4_1/amd", "property": "band gap under pressure", "method": {"name": "r²SCAN, from cells of slightly less and more volume with the shape and atoms relaxed, at 0 K", "program": "dft", "known_error": "In our tests of r²SCAN on nine mostly stiff crystals without moments, the gap's dE/d ln V was on average 1.0 eV from the measured one and its dE/dP 7 meV per GPa, though a soft crystal's error per GPa can be many times that."}, "notes": ["The slopes leave out spin–orbit coupling, which can change them.", "The remaining notes are on the crystal's structure and ground state.", "In a wide-gap oxide of Ti, V, Nb, Ta, Mo or W, the gap in r²SCAN is typically 0 to 15% below the measured edge of absorption, by our tests."], "caution": "Some of these results are doubtful; see the notes after them.", "values": {"gap_slope_with_pressure_meV_per_GPa": 0.6, "gap_slope_with_log_volume_eV": -0.04, "least_direct_gap_slope_with_log_volume_eV": -0.04, "hydrostatic_bulk_modulus_GPa": 80.7}, "measured": ["Measured on CaWO4 (scheelite, I41/a): bulk modulus 74 GPa (powder, ADXRD in diamond-anvil cell).", "Measured on CaWO4 (tetragonal, I41/a): bulk modulus 80.54 GPa (293 K, adiabatic, Hill average of single-crystal elastic constants).", "Measured on CaWO4 (I41/a): bulk modulus 78 GPa.", "Measured on CaWO4 (scheelite, I41/a): pressure slope of the gap -2.1 meV/GPa (direct gap)."], "structure": {"origin_choice": 2, "cell": {"a": 7.367, "c": 6.648}, "sites": [["Ca", "4a", 0, 0.75, 0.125], ["W", "4b", 0, 0.25, 0.375], ["O", "16h", 0, 0.06, 0.2103]], "relaxed_in": "r²SCAN", "starting_structure": "a guess, made by putting other elements into a known structure and scaling its cell"}, "ground_state": {"method": "r²SCAN", "program": "dft", "energy_above_hull_meV_per_atom": 55, "band_gap_eV": 4.92, "band_gap_with_spin_orbit_eV": 4.91, "magnetic_order": "none"}, "notes_on_the_results": {"notes": ["With 2% less and more volume (steps of 0.02 in ln V), and the shape and atoms relaxed, the pressure changes by +1.70 and −1.53 GPa, which is a bulk modulus of 80.7 GPa. Each 1% of volume changes a by 0.34% and c by 0.31%.", "The r²SCAN gap changes by +1 meV when squeezed and by −1 meV when stretched, so dE/d ln V is −0.04 eV and dE/dP is 0.6 meV per GPa.", "The gap stays direct, so the least direct gap has nearly the same slope.", "A slope of under 1 eV in the volume is within the method's error, so even its sign is unsure.", "The remaining notes are on the crystal's structure and ground state.", "The crystal lies 55 meV per atom above another structure of this formula, a measured one (COD 9009627) in space group I4_1/a."]}, "run_times": {"this_property": ["r²SCAN relaxation in a fixed cell, 5 runs (12 atoms, 6×6×6 k-mesh): from 6 s (1 step) to 10 s (4 steps) on 16 vCPUs (AMD EPYC), summing to 38 s.", "r²SCAN single point with band energies, 3 runs (12 atoms, bands at 38 k-points): from 11 s (4×4×4 k-mesh) to 11 s (45 k-points) on 4 vCPUs (AMD EPYC), summing to 33 s.", "Together these used 12 vCPU-minutes."]}}